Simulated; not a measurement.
{"formula": "PrNi2", "space_group": "Fd-3m", "property": "optical response and colour of a metal", "method": {"name": "r²SCAN", "program": "our DFT code", "known_error": "In our tests on 21 metals, its reflectance near 633 nm missed the measured one by 4 percentage points in the median, but by 19 to 28 in copper, TiN and AuAl₂, and in an earlier test by 38 in VN."}, "notes": ["The spectrum is that of independent particles, without local fields or spin–orbit coupling. The free electrons' damping isn't calculated, but taken as 0.1 eV. The transitions between bands are smeared by 0.1 eV, and their lifetimes, which would smooth peaks and dips, are left out.", "A reflectance is a flat surface's at normal incidence, and the colour is that of its mirror reflection in daylight. They and ε are means over polarisations. The film is free-standing and has that mean ε, and the sunlight is AM1.5G. The sphere is far smaller than the wavelength, and a value for a range is a mean over photon energy. The dip is the lowest clear local minimum from 390 to 750 nm, and its place is only rough.", "The 4f electrons of Pr are held in the core, so every transition from or to them is missing.", "The lowest plasmon is taken as the first energy at which ε₁ rises through zero with an ε₂ under 2, or under 5 if that zero is sharp. The strongest peak of energy loss can lie far higher. Over 8 eV ε₁ often grazes zero, so the plasmon can be many eV wide, and another zero could have counted. Its energy hasn't been tested against measurement.", "The remaining notes are on the crystal's structure and ground state.", "A real form can lie above another if it is made at high pressure or temperature. DFT can also misrank two forms, as r²SCAN puts rutile above anatase, and hcp Co above bcc.", "Pr is calculated as trivalent, with its 4f electrons held in the core, so their moment and levels are left out. Its PAW file is pslibrary's, regenerated with an added f projector that was set by agreement with VASP."], "structure": {"origin_choice": 2, "cell": {"a": 7.301}, "sites": [["Pr", "8a", 0.125, 0.125, 0.125], ["Ni", "16d", 0.5, 0.5, 0.5]], "relaxed_in": "r²SCAN", "starting_structure": "a calculated one from the Materials Project"}, "values": {"unscreened_plasma_energy_of_free_electrons_eV": 3.36, "lowest_plasmon_eV": 12.6, "interband_onset_eV": null, "reflectance_percent": {"450 nm": 61, "550 nm": 60, "633 nm": 58, "650 nm": 57}, "permittivity_at_633_nm": {"ε1": 2.0, "ε2": 27}, "dip_in_reflectance": {"wavelength_nm": 670, "reflectance_percent": 57}, "interband_ε2": {"0.5 eV": 56, "0.75 eV": 66, "1 eV": 59, "1.25 eV": 48, "1.5 eV": 31, "2 eV": 27, "3 eV": 18, "5 eV": 7.1}, "colour_CIELAB": {"L*": 82, "a*": -1, "b*": -2, "C*": 2}, "sunlight_absorbed_by_an_opaque_piece_percent": 37, "daylight_through_a_10_nm_film_percent": 15, "absorption_of_a_small_sphere_in_water_um2_per_um3": {"400 to 700 nm": 11, "700 to 1350 nm": 3.9}, "mean_interband_ε2_from_800_to_2500_nm": 54}, "ground_state": {"method": "r²SCAN", "program": "our DFT code", "energy_above_hull_meV_per_atom": 32, "magnetic_order_without_4f_moments": "none"}, "notes_on_the_results": {"notes": ["The mean ε₁ first rises through zero at 0.35 eV, but with an ε₂ of 60 that is too damped to count as a plasmon. The lowest zero that is sharp, or has little loss, is the plasmon at 12.60 eV.", "Up to 8 eV, the mean ε₂ of the transitions between bands has a local peak of 71 at 0.8 eV. It is already over 1 at 0.3 eV, the lowest energy that is looked at, so no onset is given. A clear window, in which it stays under 1 just above the plasmon, is looked for only where the plasmon lies under 5 eV.", "The absorption of a small sphere of it in water has no strong, clear peak between 0.5 and 5 eV, but rises to 72 μm² per μm³ by 5 eV. The sphere's plasmon needs ε₁ near −3.5 and a small ε₂.", "The remaining notes are on the crystal's structure and ground state.", "The crystal lies 32 meV per atom above another structure of this formula, one from Alexandria in space group P6/mmm."]}, "run_times": {"this_property": ["Our DFT code, r²SCAN single point with independent-particle optics (6 atoms, 9×9×9 k-mesh, 60 empty bands): 3.6 min on 4 vCPUs (AMD EPYC)."]}}